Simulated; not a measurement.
{"step": "Mo(NH)(PF3)4* → Mo(NH)(PF3)3* + PF3*", "face": "β-Mo₂N(001)", "about": "Part of a network of reactions for the thermal atomic layer deposition of Mo2N on itself. The slab was cut from the crystal at rev-vdW-DF2's lattice (a = 4.244, c = 7.987 Å), and is 10.3 Å thick, with its lowest 67% of atoms held and Mo and N outermost. In rev-vdW-DF2 it had the lowest surface energy of 12 endings with the film's own formula, of 8 low-index faces that aren't polar, each in its smallest cell. In rev-vdW-DF2's tests of this slab with Cl, CO and an adatom, a finer k-mesh than the energies' moved an energy of adsorption by up to 0.03 eV (1.3%), a wider cell (where the site was the same) by 0.01 eV (0.4%), and more held layers by 0.01 eV (0.6%), where the percentages are of those energies' mean size. In rev-vdW-DF2 3.5% of the bulk crystal's phonon modes are imaginary, down to 125i cm⁻¹, so it may distort, though this slab didn't. By that functional's static energies this ending would take up more N wherever the film is stable, so a lone fragment here binds to a face that would probably be partly covered. Vibrations are taken on a rigid slab, so by the reduced mass the stretch of a bond to one of its N, other than H's, can be a quarter or more too low. The film is taken to be this form of the crystal, though it may grow in another, or be amorphous.", "method": "Plane-wave PAW DFT in our DFT code. rev-vdW-DF2 made the structures and vibrations, from starts that learned potentials proposed, and r²SCAN+rVV10, optB88-vdW and RPBE are single points on those structures. optB88-vdW is close kin to rev-vdW-DF2, so their agreement shows little, and RPBE has no dispersion, so it binds large fragments too weakly. A star marks what is adsorbed. Each fragment is alone in its cell on a clean face, where a film that grows is crowded and rough. Energies are electronic, with no zero-point energy unless they say so. The slab is Mo108N54, with its lowest 108 atoms held, in a cell of 1.62 nm² by 30 Å, with a dipole correction. Its k-mesh is 2×2 shifted for structures and 2×2 shifted for energies, which are extrapolated from a Gaussian smearing of 0.2 eV. Each energy had a search for lower electronic states. rev-vdW-DF2's also tested for a magnet, and the other methods have spin only where it found one. Wavenumbers are with the slab held still, so by the reduced mass the stretch of a bond to one of its atoms is too low, by up to about half where that atom is much the lighter. Reactants and products are each at their lowest found, and apart, from runs that aren't among those timed here. Atoms count as bonded within 1.22 times the sum of their covalent radii plus 0.1 Å, and hollows of different stacking aren't told apart.", "search": "The learned potential PET-MAD began 18 scans and 40 guesses with the bonds half made, and refined the lowest, which it also tried at 24 other places. Another learned potential climbed from 32 copies of the lowest tops. DFT tried 4 of the lowest paths, and a lower one may exist. Moves between sites and conformers are taken to be faster than the step. One calculator jumped between all these structures, which is the likely cause of any warning on its trajectory's energy.", "known_errors": ["Against 15 barriers of small molecules on Ru, Rh, Ir and NiAl, derived from measurements (three are those of functionals that match molecular beams, one of them RPBE), the mean absolute error was 0.41 eV (46% of the mean size) in rev-vdW-DF2, 0.50 (55%) in r²SCAN+rVV10, 0.35 (39%) in optB88-vdW and 0.16 (18%) in RPBE. On average rev-vdW-DF2 put the 7 from the gas 0.56 eV (77%) too low, the 5 splittings on the surface 0.29 eV (31%) too low and the 3 recombinations 0.28 eV (22%) too high. In rev-vdW-DF2, 29 differences between them of over 0.2 eV (0.87 on average) were 58% off, and 86% had the right sign. So rev-vdW-DF2 missed our pass mark (0.2 eV and 25%, with differences under 50% off and 85% right in sign). RPBE met it. Trends between faces are barely tested. No measured case had a halogen, a precursor or a large ligand, or was on Mo or a silicide.", "In all 26 whole reactions that were checked against tabulated enthalpies (of metal halides, carbonyls and RuO₄), all four methods put the way from the gaseous precursor to the film too far uphill, by a mean 1.6 to 1.9 eV a molecule (47% to 57% of the mean size). Their spread doesn't show this error, and how it's shared among the steps is unknown.", "A random 162 steps were searched again on PET-MAD alone, about three times as hard and from another seed. In rev-vdW-DF2 its top was over 0.1 eV lower (about 14% of a typical barrier) in 24, and that much higher in 11. Only 10 of the lower ones were converged saddles that lead to the products, and those were at most 0.5 eV lower.", "As a test of the program alone, VASP made r²SCAN+rVV10 single points on the same structures for 1099 steps of smaller fragments without spin. Its barriers differed from our DFT code's by a mean 0.004 eV (0.6% of their mean size), and by at most 0.03."], "top_above_the_reactants_eV": {"rev-vdW-DF2": -0.01, "r²SCAN+rVV10": 0.03, "optB88-vdW": 0.01, "RPBE": 0.19, "range": "0.20 eV, of values near zero (0.04 eV without RPBE)"}, "reaction_energy_eV": {"rev-vdW-DF2": -0.38, "r²SCAN+rVV10": -0.22, "optB88-vdW": -0.35, "RPBE": -0.74, "range": "0.52 eV, 123% of their mean size (0.16 eV without RPBE)", "signs": "agree"}, "rates": {"about": "By transition-state theory, at kT/h over the highest in free energy of the top and the two sides, with no tunnelling, diffusion or count of equivalent paths. Where two fragments meet, a constant is per site, and is to be multiplied by both coverages. The adsorbate's atoms vibrate harmonically on a rigid slab, with imaginary modes and those under 50 cm⁻¹ raised to that, which understates the entropy of what is loosely bound.", "°C": [200, 300, 400], "forward": {"rev-vdW-DF2_zero_point_change_to_the_top_eV": -0.04, "rev-vdW-DF2_prefactor_over_the_top_at_300_°C_per_s": "2.6e+12", "log10_rate_constant_per_s": {"rev-vdW-DF2": [12.9, 12.8, 12.8], "r²SCAN+rVV10": [12.5, 12.5, 12.5], "optB88-vdW": [12.7, 12.7, 12.7], "RPBE": [10.8, 11.1, 11.4], "range": [2.1, 1.7, 1.4], "range_without_RPBE": [0.4, 0.3, 0.3]}}, "backward": {"rev-vdW-DF2_zero_point_change_to_the_top_eV": -0.02, "rev-vdW-DF2_prefactor_over_the_top_at_300_°C_per_s": "6.0e+10", "log10_rate_constant_per_s": {"rev-vdW-DF2": [7.0, 7.7, 8.1], "r²SCAN+rVV10": [8.3, 8.7, 9.1], "optB88-vdW": [7.2, 7.8, 8.2], "RPBE": [1.0, 2.7, 3.9], "range": [7.3, 6.0, 5.2], "range_without_RPBE": [1.3, 1.0, 1.0]}}}, "in_rev-vdW-DF2": {"apart": {"Mo(NH)(PF3)4*": "Mo to 4 Mo and 1 N; P to 1 Mo (×2); F to 1 Mo (×3); P to 2 Mo; N to 2 Mo", "Mo(NH)(PF3)3*": "Mo to 4 Mo and 1 N; F to 1 Mo (×2); N to 2 Mo", "PF3*": "F to 1 Mo; P to 2 Mo"}, "along_the_path": {"before": {"eV_against_the_top_on_the_structures_mesh": -0.12, "parting_Mo1–P3_Å": 3.44, "bonded": "Mo to 4 Mo and 1 N; F to 1 Mo (×4); P to 2 Mo; N to 2 Mo"}, "top": {"eV_against_the_top_on_the_structures_mesh": 0.0, "parting_Mo1–P3_Å": 3.65, "bonded": "Mo to 4 Mo and 1 N; F to 1 Mo (×5); P to 4 Mo; N to 2 Mo"}, "after": {"eV_against_the_top_on_the_structures_mesh": -2.05, "parting_Mo1–P3_Å": 3.71, "bonded": "Mo to 4 Mo and 1 N; F to 1 Mo (×5); P to 5 Mo; N to 2 Mo"}}, "at_the_top": {"bonds_to_the_slab_Å": {"Mo1–N(s)": [2.2], "Mo1–Mo(s)": [2.82, 2.88, 3.37, 3.42], "F2–Mo(s)": [2.28], "P3–Mo(s)": [2.35, 2.77, 2.98, 3.0], "F4–Mo(s)": [2.23], "F6–Mo(s)": [2.25], "F8–Mo(s)": [2.39], "F14–Mo(s)": [2.31], "N18–Mo(s)": [2.11, 2.14]}, "own_bonds_Å": {"F2–P3": 1.74, "P3–F4": 1.78, "P3–F5": 1.6, "Mo1–P7": 2.22, "F6–P7": 1.72, "P7–F8": 1.69, "P7–F9": 1.59, "Mo1–P11": 2.35, "F10–P11": 1.58, "P11–F12": 1.58, "P11–F13": 1.58, "Mo1–P15": 2.33, "F14–P15": 1.71, "P15–F16": 1.59, "P15–F17": 1.59, "Mo1–N18": 2.17}, "bader_charge_e": -2.01, "bader_charges_e": {"Mo1": 0.8, "F2": -0.76, "P3": 1.49, "F4": -0.76, "F5": -0.79, "F6": -0.79, "P7": 1.8, "F8": -0.8, "F9": -0.78, "F10": -0.79, "P11": 2.26, "F12": -0.79, "F13": -0.79, "F14": -0.8, "P15": 1.96, "F16": -0.79, "F17": -0.8, "N18": -1.24}, "work_function_eV": {"clean": 4.16, "with_it": 4.91}, "d_band_centre_of_the_bonded_atoms_when_clean_eV": -0.32, "largest_move_of_a_slab_atom_Å": 0.26, "wavenumbers_cm-1": "80i 34 37 52 62 74 86 101 104 114 118 125 132 134 164 173 192 196 200 207 215 219 226 227 277 288 298 308 317 331 334 345 356 364 375 390 402 437 465 466 481 492 500 504 510 540 570 740 755 770 784 790 814 826 851 870 3383", "structure_Å": "Mo1 0.00 0.00 1.89; F2 -4.37 -2.74 1.94; P3 -2.69 -2.45 1.60; F4 -2.48 -4.18 1.91; F5 -2.38 -2.23 3.15; F6 1.60 3.09 1.93; P7 1.61 1.44 2.42; F8 3.24 1.38 2.00; F9 1.95 1.92 3.89; F10 1.08 -0.27 5.17; P11 0.01 -0.75 4.12; F12 0.28 -2.30 4.28; F13 -1.23 -0.62 5.09; F14 -2.23 2.97 1.96; P15 -1.58 1.54 2.63; F16 -1.28 2.32 3.98; F17 -3.04 1.03 3.03; N18 0.89 -1.90 1.35; H19 1.39 -2.49 2.02; Mo(s) -0.31 -2.69 -0.21; Mo(s) -0.42 1.56 -0.42; N(s) -0.43 -0.51 -0.21; Mo(s) -2.57 -0.85 -0.12; Mo(s) 1.84 -0.76 -0.19; Mo(s) -4.67 -2.78 -0.32; Mo(s) -2.46 -4.78 -0.24; Mo(s) 1.74 3.58 -0.26; Mo(s) 3.81 1.48 -0.33; Mo(s) -2.53 3.56 -0.26"}}, "notes": ["Whatever has over nine atoms other than H is in a wider cell than the rest. Each energy is taken against its own cell's clean slab.", "Past the top further bonds part, to give Mo(NH)(PF3)3* + PF* + 2 F*, so the path doesn't end at the equation's products, and any backward rate follows only from detailed balance."], "doubts": ["Some of these results are doubtful; see the notes after them."], "notes_on_the_results": {"doubts": ["Mo(NH)(PF3)4* is 0.65 eV higher in rev-vdW-DF2 in the lowest pose found with no bond past the usual limit."]}, "run_times": ["a search for a fragment's poses with the learned potential PET-MAD (181 atoms): 3,974 s on 16 vCPUs (Intel Xeon).", "a search for a step's saddles with the learned potential PET-MAD (181 atoms): 6,598 s on 16 vCPUs (Intel Xeon).", "rev-vdW-DF2 search for a saddle and its ends in our DFT code, with the learned potential PET-MAD choosing the steps, 4 runs (181 atoms): 1,497 to 6,091 s each on 16 vCPUs (AMD EPYC, Intel Xeon).", "rev-vdW-DF2 relaxation of a slab in our DFT code (162 atoms): 446 s on 16 vCPUs (Intel Xeon).", "rev-vdW-DF2 single point on a slab in our DFT code, with a search for lower electronic states, 3 runs (162 to 181 atoms): 199 to 755 s each on 16 vCPUs (AMD EPYC, Intel Xeon).", "r²SCAN+rVV10 single point on a slab in our DFT code, with a search for lower electronic states, 2 runs (162 to 181 atoms): 443 to 519 s each on 16 vCPUs (AMD EPYC, Intel Xeon).", "optB88-vdW single point on a slab in our DFT code, with a search for lower electronic states, 2 runs (162 to 181 atoms): 121 to 139 s each on 16 vCPUs (AMD EPYC, Intel Xeon).", "RPBE single point on a slab in our DFT code, with a search for lower electronic states, 2 runs (162 to 181 atoms): 76 to 101 s each on 16 vCPUs (AMD EPYC, Intel Xeon).", "searches for saddles and their ends with a learned potential, and not DFT (181 atoms): 38 s on one shared H100.", "rev-vdW-DF2 relaxation of a held top in our DFT code, with the learned potential PET-MAD choosing the steps, 2 runs (181 atoms): 375 to 620 s each on 16 vCPUs (AMD EPYC, Intel Xeon).", "rev-vdW-DF2 force constants of an adsorbate by finite differences in our DFT code, 4 runs (181 atoms): 1,525 to 3,126 s each on 16 vCPUs (AMD EPYC, Intel Xeon)."]}